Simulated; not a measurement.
{"formula": "Sr2Pt4GaAl3", "space_group": "P-4m2", "property": "Bader charges", "method": {"name": "r²SCAN, with Bader's analysis of the density", "program": "our DFT code", "known_error": "In our tests on over 100 crystals, our DFT code's and VASP's mean charges of an element differed by 0.01 e in the median, and by about 0.3 e at most, in perchlorates, where our DFT code's match a calculation with all the electrons."}, "notes": ["Sites are numbered by element in the order of the structure's list, and are given only where an element's atoms differ by 0.05 e or more.", "A Bader charge is not an oxidation state: in a salt it's usually smaller, and in an alloy it also counts how the atoms share the space.", "Our own script averages the atoms' charges, and gives any maximum of the density on a bond between two like atoms of a non-metal or metalloid to those atoms.", "Electrons between the atoms, as in an electride, count as an atom's unless the density has a maximum there.", "The values leave out spin–orbit coupling."], "values": {"mean_charges_e": {"Sr": 1.42, "Pt": -2.2, "Ga": 0.44, "Al": 1.83}, "charges_of_unlike_sites_e": {"Pt1": -1.96, "Pt2": -1.96, "Pt3": -2.44, "Al1": 1.71, "Al2": 1.89}, "mean_basin_volumes_Å3": {"Sr": 17.6, "Pt": 30.9, "Ga": 15.3, "Al": 7.7}}, "structure": {"cell": {"a": 4.429, "c": 10.056}, "sites": [["Sr", "2g", 0, 0.5, 0.2464], ["Pt", "1a", 0, 0, 0], ["Pt", "1b", 0.5, 0.5, 0], ["Pt", "2g", 0, 0.5, 0.6291], ["Ga", "1c", 0.5, 0.5, 0.5], ["Al", "1d", 0, 0, 0.5], ["Al", "2g", 0, 0.5, 0.8798]], "relaxed_in": "r²SCAN", "starting_structure": "a calculated one from the Alexandria database"}, "ground_state": {"method": "r²SCAN", "program": "our DFT code", "energy_above_hull_meV_per_atom": 7, "magnetic_order": "none"}, "run_times": {"this_property": ["Our DFT code, r²SCAN single point with Bader charges (10 atoms, 432 k-points): 38 s on 4 vCPUs (AMD EPYC)."]}}